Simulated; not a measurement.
{"formula": "MoNiPt2", "space_group": "Pmmm", "property": "Bader charges", "method": {"name": "r²SCAN, with Bader's analysis of the density", "program": "our DFT code", "known_error": "In our tests on over 100 crystals, our DFT code's and VASP's mean charges of an element differed by 0.01 e in the median, and by about 0.3 e at most, in perchlorates, where our DFT code's match a calculation with all the electrons."}, "notes": ["A Bader charge is not an oxidation state: in a salt it's usually smaller, and in an alloy it also counts how the atoms share the space.", "Our own script averages the atoms' charges, and gives any maximum of the density on a bond between two like atoms of a non-metal or metalloid to those atoms.", "Electrons between the atoms, as in an electride, count as an atom's unless the density has a maximum there.", "The values leave out spin–orbit coupling."], "values": {"mean_charges_e": {"Mo": 1.02, "Ni": 0.2, "Pt": -0.61}, "mean_basin_volumes_Å3": {"Mo": 12.5, "Ni": 10.7, "Pt": 16.6}}, "structure": {"cell": {"a": 2.728, "b": 3.862, "c": 5.345}, "sites": [["Mo", "1a", 0, 0, 0], ["Ni", "1c", 0, 0, 0.5], ["Pt", "2t", 0.5, 0.5, 0.2538]], "relaxed_in": "r²SCAN", "starting_structure": "a calculated one from the Alexandria database"}, "ground_state": {"method": "r²SCAN", "program": "our DFT code", "energy_above_hull_meV_per_atom": 47, "magnetic_order": "none"}, "run_times": {"this_property": ["Our DFT code, r²SCAN single point with Bader charges (4 atoms, 3,672 k-points): 63 s on 4 vCPUs (Intel Xeon)."]}}